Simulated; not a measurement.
{"formula": "C16H15NO5", "space_group": "P2_1", "property": "Bader charges", "method": {"name": "r²SCAN+rVV10, with Bader's analysis of the density", "program": "our DFT code", "known_error": "In our tests on over 100 crystals, our DFT code's and VASP's mean charges of an element differed by 0.01 e in the median, and by about 0.3 e at most, in perchlorates, where our DFT code's match a calculation with all the electrons."}, "notes": ["Sites are numbered by element in the order of the structure's list, and are given only where an element's atoms differ by 0.05 e or more.", "A Bader charge is not an oxidation state: in a salt it's usually smaller, and in an alloy it also counts how the atoms share the space.", "Our own script averages the atoms' charges, and gives any maximum of the density on a bond between two like atoms of a non-metal or metalloid to those atoms.", "The remaining notes are on the crystal's structure and ground state.", "In a crystal of molecules, the gap in r²SCAN+rVV10 was typically 35 to 45% narrower than by G₀W₀ in our tests."], "structure": {"cell": {"a": 5.267, "b": 7.825, "c": 16.503, "beta": 94.09}, "sites": [["C", "2a", 0.0636, 0, 0.1108], ["C", "2a", 0.0981, 0.7029, 0.4848], ["C", "2a", 0.0981, 0.4658, 0.0537], ["C", "2a", 0.187, 0.4527, 0.1348], ["C", "2a", 0.2491, 0.1102, 0.324], ["C", "2a", 0.228, 0.5677, 0.0009], ["C", "2a", 0.2905, 0.8232, 0.523], ["C", "2a", 0.2938, 0.082, 0.7101], ["C", "2a", 0.371, 0.956, 0.3017], ["C", "2a", 0.4015, 0.2404, 0.3024], ["C", "2a", 0.3911, 0.4273, 0.3124], ["C", "2a", 0.3873, 0.0082, 0.632], ["C", "2a", 0.4048, 0.5406, 0.1637], ["C", "2a", 0.4124, 0.5037, 0.7321], ["C", "2a", 0.444, 0.6584, 0.0304], ["C", "2a", 0.4673, 0.1449, 0.889], ["H", "2a", 0.0423, 0.8611, 0.1057], ["H", "2a", 0.0714, 0.8963, 0.9672], ["H", "2a", 0.0898, 0.0361, 0.1744], ["H", "2a", 0.0873, 0.2181, 0.491], ["H", "2a", 0.0698, 0.1239, 0.351], ["H", "2a", 0.0817, 0.7227, 0.4191], ["H", "2a", 0.084, 0.3736, 0.1753], ["H", "2a", 0.1695, 0.573, 0.4958], ["H", "2a", 0.2305, 0.0394, 0.0797], ["H", "2a", 0.2014, 0.4679, 0.3266], ["H", "2a", 0.2991, 0.8278, 0.3071], ["H", "2a", 0.2983, 0.2131, 0.8664], ["H", "2a", 0.2613, 0.4342, 0.7578], ["H", "2a", 0.45, 0.1048, 0.59], ["H", "2a", 0.4599, 0.2398, 1.0109], ["O", "2a", 0.1074, 0.1622, 0.7275], ["O", "2a", 0.16, 0.5867, 0.9206], ["O", "2a", 0.2111, 0.8942, 0.5919], ["O", "2a", 0.39, 0.6769, 0.7319], ["O", "2a", 0.4961, 0.855, 0.4984], ["N", "2a", 0.4941, 0.5256, 0.2453]], "relaxed_in": "r²SCAN+rVV10", "starting_structure": "a measured one from the Crystallography Open Database"}, "values": {"mean_charges_e": {"C": 0.37, "H": 0.08, "O": -1.19, "N": -1.27}, "charges_of_unlike_sites_e": {"C1": 0.45, "C2": -0.05, "C3": -0.03, "C4": 0.0, "C5": -0.01, "C6": 0.51, "C7": 1.6, "C8": 1.54, "C9": 0.0, "C10": 0.42, "C11": 0.35, "C12": 0.47, "C13": 0.37, "C14": 0.4, "C15": -0.02, "C16": -0.01, "H1": 0.04, "H2": 0.08, "H3": 0.06, "H4": 0.08, "H5": 0.09, "H6": 0.07, "H7": 0.07, "H8": 0.1, "H9": 0.04, "H10": 0.1, "H11": 0.09, "H12": 0.08, "H13": 0.14, "H14": 0.12, "H15": 0.07, "O1": -1.24, "O2": -1.16, "O3": -1.15, "O4": -1.15, "O5": -1.24}, "mean_basin_volumes_Å3": {"C": 9.5, "H": 6.1, "O": 15.9, "N": 11.3}}, "ground_state": {"method": "r²SCAN+rVV10", "program": "our DFT code", "energy_above_hull_meV_per_atom": 259, "magnetic_order": "none"}, "notes_on_the_results": {"notes": ["The remaining notes are on the crystal's structure and ground state.", "Its volume ends 9% smaller than in the measured structure from which it began. The calculation leaves out thermal and zero-point expansion."]}, "run_times": {"this_property": ["Our DFT code, r²SCAN+rVV10 single point with Bader charges (74 atoms, 64 k-points): 43 s on 16 vCPUs (AMD EPYC)."]}}